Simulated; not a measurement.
{"formula": "CaSO3", "space_group": "P2_1/m", "property": "relaxed structure and formation energy", "method": {"name": "r²SCAN", "program": "dft", "known_error": "On oxides and halides in our tests, it missed measured formation enthalpies by 0.07 eV per atom and volumes by 1% on average. Its competing phases and elements may have used any of our builds. Put on one zero, their energies agreed within 0.13 meV per atom in nine of ten, but about one magnetic run in fifty ended in another state."}, "notes": ["A learned potential took the relaxation's first steps, and DFT finished it. No distortion of lower symmetry was looked for, except any that an order of spins or orbitals brings, so the crystal may be unstable against one.", "The hull is built from a list of measured and predicted phases of these elements, in the same method. Most of those were relaxed by a learned potential and then loosely by DFT, which in a few left the potential's cell as it was.", "A label such as O1 counts that element's sites, in the structure's order.", "The formation energy is relative to fcc Ca, orthorhombic S₈ and O₂ molecules.", "The gap in r²SCAN is typically 20 to 30% too narrow, by our tests."], "values": {"formation_energy_eV_per_atom": -2.297, "energy_above_hull_meV_per_atom": 101, "cohesive_energy_eV_per_atom": 5.01, "band_gap_eV": 4.73, "gap_is_direct": true, "least_direct_gap_eV": 4.73, "density_g_per_cm3": 3.18, "volume_Å3_per_atom": 12.54, "magnetic_order": "none", "dimensions_of_bonding": 3, "is_polar": false, "nearest_neighbours_Å": {"S–O": 1.53, "Ca–O": 2.46}, "neighbours": {"Ca": "9 O at 2.46 to 2.77 Å and 4 S (1 at 3.17, 1 at 3.21 and 2 at 3.30 Å) [3 more S at 3.49 to 3.51 Å]", "S": "3 O (2 at 1.53 and 1 at 1.54 Å) and 4 Ca (1 at 3.17, 1 at 3.21 and 2 at 3.30 Å)", "O1": "1 S at 1.54 Å and 3 Ca (1 at 2.46 and 2 at 2.77 Å)", "O2": "1 S at 1.53 Å and 3 Ca (1 at 2.50, 1 at 2.54 and 1 at 2.58 Å)"}, "lowest_mixture_of_other_formulas": [{"formula": "CaSO4", "space_group": "Cmcm", "share_of_atoms": 0.9, "formation_energy_eV_per_atom": -2.392, "structure_is_from": "the Materials Project"}, {"formula": "CaS", "space_group": "Fm-3m", "share_of_atoms": 0.1, "formation_energy_eV_per_atom": -2.461, "structure_is_from": "the Materials Project"}], "energy_above_that_mixture_meV_per_atom": 101}, "measured": ["Measured on CaSO3 (phase not stated): formation enthalpy -1156 kJ/mol (298 K)."], "structure": {"cell": {"a": 4.257, "b": 5.115, "c": 5.99, "beta": 105.99}, "sites": [["Ca", "2e", 0.1559, 0.25, 0.2827], ["S", "2e", 0.4247, 0.25, 0.8324], ["O", "2e", 0.7983, 0.25, 0.8818], ["O", "4f", 0.3139, 0.015, 0.6705]], "relaxed_in": "r²SCAN", "before_relaxation": {"source": "a calculated one from the Open Quantum Materials Database", "space_group": "P2_1/m", "cell": {"a": 4.225, "b": 5.102, "c": 5.978, "beta": 106.18}, "sites": [["Ca", "2e", 0.1578, 0.25, 0.2839], ["S", "2e", 0.4241, 0.25, 0.8338], ["O", "2e", 0.8036, 0.25, 0.8864], ["O", "4f", 0.3145, 0.0135, 0.6695]]}}, "notes_on_the_results": {"notes": ["Through its 9 O, Ca shares edges with 8 Ca and 3 S, and corners with 2 Ca and 3 S. Through its 3 O, S shares edges with 3 Ca, and corners with 3 Ca.", "Another structure of this formula, one built by analogy with a form of CaSeO₃, in space group P2_1/c, lies 17 meV per atom below the crystal. That structure has a formation energy of −2.314 eV per atom and 13.1 Å³ per atom, and is listed with 20 atoms in its primitive cell. On its own mesh of k-points, that structure's gap is 5.3 eV in r²SCAN.", "No moments survive from a start with parallel spins.", "The band gap is direct, at a point near k = (0.5, 0.3, −0.5). Here k is in the reciprocal axes of the conventional cell."]}, "run_times": {"relaxation_and_ground_state": ["The learned potential PET-MAD, first guess at the structure, which DFT may not use (10 atoms): 16 s on 4 vCPUs (AMD EPYC).", "r²SCAN single point, 2 runs (10 atoms): 9 s (72 k-points, spin-polarised) and 13 s (324 k-points) on 4 vCPUs (AMD EPYC).", "r²SCAN relaxation (10 atoms, 72 k-points, 7 steps): 10 s on 4 vCPUs (AMD EPYC).", "r²SCAN single point with band energies, 2 runs (10 atoms, 72 k-points): 5 s (bands at 12 k-points) and 10 s (bands at 162 k-points) on 4 vCPUs (AMD EPYC).", "Together these used 4.2 vCPU-minutes."]}}